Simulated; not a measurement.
{"material": "I4/mmm TiAl₃(101) on I4/mcm Zr₂Si(211)", "family": "joints between two conductors", "design": {"substrate": "Zr2Si", "film": "TiAl3", "fit": 1}, "method": "One abrupt interface between two stoichiometric slabs in vacuum, at 0 K, with the film strained to the substrate. Indices are on the axes of each space group's standard setting. Each crystal was relaxed beforehand in r²SCAN+rVV10 in VASP. The learned potential PET-MAD ranked its faces and endings, and with D3 chose the arrangement, and but for magnetic metals and some other magnets set the film's thinning and inner displacements and each slab's far face, which DFT holds as they are. r²SCAN+rVV10 in our DFT code (PAW, 480 eV, dipole correction) relaxed up to 6 Å on each side of the interface, and the same atoms of each slab alone, for up to three pairs of endings. The values are those of the pair with the highest work of separation less the cost of its two cuts, which is the potential's less what the bare slabs gain in DFT. That pair's bare film is then compared, by its shape, with a table, made once beforehand, of the substrates that this library's calculations relaxed for the same cut of its face. Here the most like of them lies clearly above the lowest in a cell that tiles this one, of those with no more paired anions. So the film is also started from that lowest slab, strained to fit, and relaxed and run in the same way as the search's. It ends 0.09 J/m² lower, so the work of separation, the film's bare levels and the contact potential are that film's.", "check_against_measurements": {"summary": "The works were compared with published values for 30 pairs. The 6 pairs of solid elements, whose values rest on estimated surface energies, were 0.27 J/m² off (root mean square), but the 24 of a metal on a carbide, nitride or boride, mostly measured as liquid drops and then raised by 28% (the median by which the solid metals' calculated surface energies exceed their liquids' measured surface tensions), were 1.3 J/m² too high on average, and their differences hardly beat predicting none (1.15 against 1.26 J/m²). The work functions of 41 faces, nearly all of elements, were 0.31 eV off, and 0.11 eV too low on average. Works between other compounds, and the distance, are unchecked. About a fifth of the library was added after this comparison: most of its magnets, ordered alloys and semimetals, every crystal of over 24 atoms, and those with Pr, Nd or a noble gas.", "properties": {"work of separation": {"bar": "missed, with an error in a change of 1.18 J/m², against a bar of 0.45 and 1.44 for predicting no change", "least_change_taken_as_resolved": "1.45 J/m²"}, "contact potential": {"bar": "missed, with an error in a change of 0.41 eV, against a bar of 0.30 and 0.82 for predicting no change", "least_change_taken_as_resolved": "0.45 eV"}}}, "warnings": ["Nothing tests how far the two crystals would react in time, or whether this interface could be grown. Other faces, endings or oxygen contents can give very different values."], "caution": "Some of these results are doubtful; see the notes after them.", "substrate": {"formula": "Zr2Si", "space_group": "I4/mcm", "lattice_lengths_A": [6.619, 6.619, 5.284], "face": "(211)", "cells_in_the_ending": 1, "outer_planes_before_relaxing": "ZrSi, Zr₂ at 0.6 Å, ZrSi at 1.2 Å, ZrSi at 2.7 Å", "on_the_relaxed_bare_face": "each element's outermost atom lies at a depth of 0.0 Å for Si and 0.3 Å for Zr", "bare_work_function_eV": 4.09}, "film": {"formula": "TiAl3", "space_group": "I4/mmm", "lattice_lengths_A": [3.816, 3.816, 8.548], "face": "(101)", "cells_in_the_ending": 1, "outer_planes_before_relaxing": "Al, Ti at 0.9 Å, Al at 1.7 Å, Al at 2.6 Å", "on_the_relaxed_bare_face": "each element's outermost atom lies at a depth of 0.0 Å for Al and 1.6 Å for Ti", "note": "The lattice lengths are the unstrained crystal's, and the bare levels the strained film's.", "bare_work_function_eV": 4.26}, "fit": "5 cells of TiAl₃(101) on 2 of Zr₂Si(211), with [10-1] along [11-3], in 89.6 Å² and 140 atoms; the film is strained by +2.1% and −1.7% in the plane and −0.3% along its normal", "values": {"work_of_separation_J_per_m2": 3.21, "shortest_distance_across_A": 2.39, "contact_potential_eV": 0.17}, "standard_errors": {}, "definitions": {"work_of_separation_J_per_m2": "The energy to part the interface into two relaxed slabs, with the film still strained.", "shortest_distance_across_A": "The shortest distance between an atom of the substrate and one of the film.", "contact_potential_eV": "The film's work function less the substrate's, on the bare faces that join."}, "search": ["the learned potential PET-MAD, with D3's dispersion, relaxed 32 placings of 2 pairs of endings, and has a work of separation of 3.40 J/m² for this one, against its own bare slabs", "Zr₂Si ends, before relaxing and in one cell of its face, in ZrSi, Zr₂ at 0.6 Å, ZrSi at 1.2 Å, ZrSi at 2.7 Å", "TiAl₃ ends, before relaxing and in one cell of its face, in Al, Ti at 0.9 Å, Al at 1.7 Å, Al at 2.6 Å"], "other_endings": ["with TiAl₃ ending in Al, Al at 0.9 Å, Ti at 1.7 Å, Al at 2.6 Å, the search's own cells rank 0.35 J/m² behind in the same DFT, and that pair was taken no further"], "bonding": "shortest distance across 2.39 Å (Al–Si, the film's atom first); contacts within 1.17 times their covalent radii and 0.7 Å of both atoms' shortest: Al–Si 3.3 per nm² at 2.39–2.64 Å, Ti–Si 2.2 per nm² at 2.48–2.66 Å, Al–Zr 16.7 per nm² at 2.66–3.45 Å, Ti–Zr 7.8 per nm² at 2.94–3.49 Å", "structure": {"cell_A": [[3.896, 8.339, 0.0], [-10.749, 0.0, 0.0], [0.0, 0.0, 40.32]], "symbols": "Si Zr Zr Zr Zr Si Si Zr Zr Zr Zr Si Si Zr Zr Zr Zr Si Si Zr Zr Zr Zr Si Si Zr Zr Zr Zr Si Si Zr Zr Zr Zr Si Si Zr Zr Zr Zr Si Si Zr Zr Zr Zr Si Si Zr Zr Zr Zr Si Si Zr Zr Zr Zr Si Al Al Ti Al Al Al Ti Al Al Al Ti Al Al Al Ti Al Al Al Ti Al Al Al Ti Al Al Al Ti Al Al Al Ti Al Al Al Ti Al Al Al Ti Al Al Al Ti Al Al Al Ti Al Al Al Ti Al Al Al Ti Al Al Al Ti Al Al Al Ti Al Al Al Ti Al Al Al Ti Al Al Al Ti Al Al Al Ti Al", "substrate_atoms": 60, "positions_from_the_learned_potential_A": [[-0.79, 1.38, 7.32], [-3.53, 5.22, 7.63], [-6.29, 7.32, 7.89], [-3.51, 1.85, 7.98], [-0.93, 3.99, 8.34], [-3.58, 7.86, 8.48], [-4.92, 5.92, 9.85], [-0.71, 1.4, 10.1], [-3.51, 3.54, 10.4], [-2.23, 6.42, 10.52], [-3.51, 0.21, 10.86], [-0.83, 4.03, 11.14], [-2.13, 2.13, 12.42], [-4.8, 5.95, 12.66], [-2.22, 8.08, 12.99], [-4.82, 2.62, 13.14], [-2.23, 4.75, 13.47], [-3.43, 0.23, 13.71], [-6.21, 6.65, 15.07], [-2.03, 2.15, 15.25], [-4.82, 4.29, 15.62], [-3.52, 7.13, 15.71], [-4.85, 1.01, 15.94], [-2.13, 4.77, 16.33], [-3.44, 2.88, 17.55], [-6.18, 6.59, 18.02], [-2.1, 0.43, 18.22], [-0.78, 3.34, 18.39], [-3.31, 5.42, 18.83], [-4.78, 1.02, 18.59], [-6.16, 1.38, 7.32], [1.85, 5.22, 7.63], [-0.92, 7.32, 7.89], [-8.89, 1.85, 7.98], [-6.3, 3.99, 8.34], [1.79, 7.86, 8.48], [0.46, 5.92, 9.85], [-6.09, 1.4, 10.1], [-8.89, 3.54, 10.4], [-7.6, 6.42, 10.52], [-8.88, 0.21, 10.86], [-6.2, 4.03, 11.14], [-7.5, 2.13, 12.42], [0.58, 5.95, 12.66], [3.16, 8.08, 12.99], [0.56, 2.62, 13.14], [-7.61, 4.75, 13.47], [-8.8, 0.23, 13.71], [-0.83, 6.67, 14.94], [-7.43, 2.17, 15.23], [0.54, 4.27, 15.62], [1.85, 7.15, 15.71], [-10.21, 0.93, 16.03], [-7.48, 4.77, 16.32], [-8.83, 2.81, 17.66], [-0.76, 6.82, 17.65], [-7.37, 0.5, 17.97], [-6.18, 3.37, 18.44], [1.64, 5.43, 18.46], [-10.01, 0.92, 18.68], [-1.97, 7.68, 33.0], [-0.91, 5.36, 32.26], [-3.43, 4.54, 31.42], [-2.3, 6.96, 30.49], [-1.36, 4.39, 29.66], [-0.21, 6.84, 28.8], [-2.78, 5.93, 27.94], [-5.54, 0.01, 27.07], [-0.7, 5.79, 26.2], [-3.27, 4.88, 25.37], [-2.17, 7.31, 24.48], [-1.19, 4.73, 23.65], [-0.12, 7.14, 22.72], [-2.69, 6.19, 21.86], [-5.2, 5.28, 21.08], [-0.63, 6.0, 20.25], [-2.16, 2.68, 33.0], [-1.09, 0.36, 32.26], [0.27, 7.88, 31.42], [-2.49, 1.96, 30.49], [2.35, 7.73, 29.66], [-0.4, 1.84, 28.8], [-2.97, 0.92, 27.94], [-1.84, 3.35, 27.07], [-0.89, 0.78, 26.2], [0.43, 8.22, 25.34], [-2.31, 2.29, 24.49], [2.5, 8.08, 23.62], [-0.13, 2.2, 22.85], [-2.92, 1.21, 21.92], [-5.48, 0.26, 20.86], [-0.76, 1.19, 20.53], [1.55, 6.02, 33.0], [-8.13, 3.7, 32.26], [0.09, 2.87, 31.42], [1.22, 5.29, 30.49], [-8.59, 2.72, 29.66], [-7.44, 5.17, 28.8], [0.74, 4.26, 27.94], [1.87, 6.69, 27.07], [-7.93, 4.12, 26.2], [0.27, 3.23, 25.36], [1.37, 5.65, 24.49], [-8.37, 3.08, 23.54], [-7.27, 5.57, 22.86], [0.88, 4.58, 21.8], [-1.67, 3.62, 21.2], [-7.62, 4.6, 20.49], [-9.38, 1.01, 33.0], [-4.43, 7.03, 32.26], [-6.96, 6.21, 31.42], [-9.72, 0.29, 30.49], [-4.88, 6.06, 29.66], [-7.63, 0.17, 28.8], [-6.31, 7.6, 27.94], [-9.06, 1.68, 27.07], [-4.22, 7.46, 26.2], [-6.8, 6.56, 25.37], [-9.53, 0.64, 24.53], [-4.71, 6.39, 23.64], [-7.51, 0.5, 22.7], [-6.18, 7.92, 21.98], [2.01, 7.03, 21.04], [-4.31, 7.7, 20.27], [-5.68, 4.35, 33.0], [-4.61, 2.03, 32.26], [-7.14, 1.21, 31.42], [-6.01, 3.62, 30.49], [-5.06, 1.06, 29.66], [-3.92, 3.5, 28.8], [-6.49, 2.59, 27.94], [-5.36, 5.02, 27.07], [-4.41, 2.45, 26.2], [-6.99, 1.55, 25.33], [-5.86, 3.96, 24.48], [-4.95, 1.36, 23.62], [-3.78, 3.78, 22.83], [-6.26, 2.81, 21.75], [-8.88, 2.06, 20.78], [-3.94, 2.85, 20.13]], "relaxed_positions_A": [[-0.79, 1.38, 7.32], [-3.53, 5.22, 7.63], [-6.29, 7.32, 7.89], [-3.51, 1.85, 7.98], [-0.93, 3.99, 8.34], [-3.58, 7.86, 8.48], [-4.92, 5.92, 9.85], [-0.71, 1.4, 10.1], [-3.51, 3.54, 10.4], [-2.23, 6.42, 10.52], [-3.51, 0.21, 10.86], [-0.83, 4.03, 11.14], [-2.13, 2.13, 12.42], [-4.8, 5.95, 12.66], [-2.22, 8.08, 12.99], [-4.82, 2.62, 13.14], [-2.23, 4.75, 13.47], [-3.43, 0.23, 13.71], [-6.22, 6.65, 15.06], [-2.03, 2.14, 15.24], [-4.84, 4.3, 15.61], [-3.53, 7.14, 15.7], [-4.85, 0.99, 15.95], [-2.15, 4.76, 16.31], [-3.47, 2.86, 17.54], [-6.2, 6.57, 18.02], [-2.12, 0.46, 18.24], [-0.78, 3.33, 18.36], [-3.34, 5.42, 18.81], [-4.81, 0.99, 18.61], [-6.16, 1.38, 7.32], [1.85, 5.22, 7.63], [-0.92, 7.32, 7.89], [-8.89, 1.85, 7.98], [-6.3, 3.99, 8.34], [1.79, 7.86, 8.48], [0.46, 5.92, 9.85], [-6.09, 1.4, 10.1], [-8.89, 3.54, 10.4], [-7.6, 6.42, 10.52], [-8.88, 0.21, 10.86], [-6.2, 4.03, 11.14], [-7.5, 2.13, 12.42], [0.58, 5.95, 12.66], [3.16, 8.08, 12.99], [0.56, 2.62, 13.14], [-7.61, 4.75, 13.47], [-8.8, 0.23, 13.71], [-0.83, 6.67, 14.95], [-7.44, 2.16, 15.24], [0.53, 4.26, 15.62], [1.84, 7.16, 15.73], [-10.23, 0.93, 16.01], [-7.5, 4.77, 16.3], [-8.85, 2.78, 17.67], [-0.77, 6.77, 17.66], [-7.39, 0.47, 17.97], [-6.18, 3.35, 18.41], [1.63, 5.42, 18.46], [-10.04, 0.89, 18.68], [-1.97, 7.66, 33.06], [-0.9, 5.34, 32.32], [-3.43, 4.52, 31.49], [-2.3, 6.94, 30.56], [-1.35, 4.37, 29.73], [-0.21, 6.82, 28.87], [-2.78, 5.91, 28.01], [-5.54, -0.01, 27.14], [-0.7, 5.77, 26.27], [-3.27, 4.86, 25.42], [-2.16, 7.29, 24.51], [-1.18, 4.73, 23.69], [-0.09, 7.15, 22.75], [-2.69, 6.2, 21.9], [-5.18, 5.27, 21.09], [-0.61, 6.0, 20.3], [-2.15, 2.66, 33.06], [-1.09, 0.34, 32.32], [0.28, 7.86, 31.49], [-2.49, 1.93, 30.56], [2.35, 7.71, 29.73], [-0.4, 1.82, 28.87], [-2.97, 0.9, 28.01], [-1.83, 3.33, 27.14], [-0.89, 0.76, 26.27], [0.43, 8.19, 25.4], [-2.31, 2.29, 24.52], [2.5, 8.07, 23.67], [-0.12, 2.22, 22.87], [-2.91, 1.22, 21.96], [-5.49, 0.29, 20.89], [-0.75, 1.18, 20.55], [1.56, 6.0, 33.06], [-8.13, 3.68, 32.32], [0.09, 2.85, 31.49], [1.22, 5.27, 30.56], [-8.58, 2.7, 29.73], [-7.44, 5.15, 28.87], [0.74, 4.24, 28.01], [1.88, 6.67, 27.14], [-7.93, 4.1, 26.27], [0.28, 3.21, 25.42], [1.38, 5.63, 24.52], [-8.37, 3.07, 23.62], [-7.25, 5.56, 22.88], [0.9, 4.59, 21.87], [-1.66, 3.64, 21.19], [-7.62, 4.59, 20.49], [-9.38, 0.99, 33.06], [-4.42, 7.01, 32.32], [-6.95, 6.19, 31.49], [-9.72, 0.27, 30.56], [-4.87, 6.04, 29.73], [-7.62, 0.15, 28.87], [-6.3, 7.58, 28.01], [-9.06, 1.66, 27.14], [-4.22, 7.44, 26.27], [-6.79, 6.54, 25.43], [-9.54, 0.63, 24.58], [-4.7, 6.39, 23.69], [-7.51, 0.52, 22.75], [-6.16, 7.93, 22.04], [2.02, 7.03, 21.04], [-4.31, 7.7, 20.3], [-5.67, 4.33, 33.06], [-4.61, 2.01, 32.32], [-7.14, 1.19, 31.49], [-6.01, 3.6, 30.56], [-5.06, 1.04, 29.73], [-3.92, 3.48, 28.87], [-6.49, 2.57, 28.01], [-5.35, 5.0, 27.14], [-4.41, 2.43, 26.27], [-6.99, 1.53, 25.39], [-5.84, 3.94, 24.52], [-4.94, 1.36, 23.67], [-3.76, 3.8, 22.84], [-6.26, 2.83, 21.82], [-8.87, 2.05, 20.78], [-3.95, 2.85, 20.14]], "largest_force_eV_per_A": 0.028}, "notes_on_the_results": {"warnings": ["Alone, the slab of TiAl₃ has rearranged, moving an atom of Al by 2.7 Å. Its bare levels are that slab's, and the work is measured against it.", "The joined cell is the search's own, and wasn't started again from the lower bare film, so it may not be the lowest. A lower one would have a higher work, and could have another line-up and dipole.", "The comparison with measurements had each search's own bare slabs and joined cell, so it doesn't test a work that is found this way."]}, "run_times": ["structure search with the learned potential PET-MAD and D3 (140 atoms): 280 s on 16 vCPUs (AMD EPYC).", "r²SCAN+rVV10 relaxation of a slab in our DFT code, 5 runs (60 to 140 atoms): 43 to 246 s each on 16 vCPUs (AMD EPYC).", "r²SCAN+rVV10 single point of a slab in our DFT code, 5 runs (60 to 140 atoms): 19 to 302 s each on 16 vCPUs (AMD EPYC).", "r²SCAN+rVV10 relaxation of the film that starts from the table's slab in our DFT code (80 atoms): 51 s on 16 vCPUs (Intel Xeon).", "r²SCAN+rVV10 single point of the film that starts from the table's slab in our DFT code (80 atoms): 189 s on 16 vCPUs (Intel Xeon)."]}